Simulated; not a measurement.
{"material": "monolayer SnS on NiTe₂", "family": "contacts to monolayer semiconductors", "design": {"channel": "SnS", "contact": "NiTe2", "face": null}, "system": "monolayer SnS on NiTe₂", "channel": "SnS", "contact": "NiTe₂", "contact_structure": "1T", "contact_face": "(0001)", "method": "One unstrained sheet on a slab of the contact, relaxed in r²SCAN+rVV10 by our DFT code, with 0.1 eV of Gaussian smearing, from a structure that the learned potential PET-MAD had chosen and relaxed. The free sheet's HSE06 band edges, with spin–orbit shifts from r²SCAN in VASP, are placed by the electrostatic potential at the sheet's innermost atoms. The values are the cells' weighted mean.", "check_against_measurements": {"summary": "Against published spectra of 18 monolayers on clean conductors (such as those of Bruix et al.), hole barriers were 0.20 eV off (root mean square, and 0.64 at worst), and the change from one channel to another 0.13 eV off, while three monolayer transistors' electron barriers (Xing et al. and Liu et al.) were 0.16 to 0.63 eV under the calculated ones. The change from one contact to another is much less sure: in those spectra it was 0.23 eV off, no better than predicting no change (0.20), and in devices, mostly of thicker flakes that were calculated as one sheet, it was 0.34 eV off against 0.42, a gain that rests on one laboratory's series, with only 5 of 14 large calculated changes measured at half their size or more. One more measured contact gave no result, as its relaxation didn't settle. A later comparison, with one spectrum each of MoSSe, WSSe, PtTe₂, phosphorene, arsenene and PbI₂ (such as that of Sakano et al.), was worse: their hole barriers were 0.38 eV off (0.73 for phosphorene), and a change of channel 0.41 eV, against 0.73 for predicting none. Beyond those, only the dichalcogenides of Mo and W, PtSe₂, InSe and GaSe were compared. The other properties, the metallic compounds and most of the other contacts weren't.", "properties": {"electron barrier": {"bar": "missed, with an error of 0.23 eV in a change of contact in spectra, against 0.20 for predicting no change, though it met the bar in devices and, over all the spectra, for a change of channel", "least_change_taken_as_resolved": "0.45 eV"}, "hole barrier": {"bar": "missed, with an error of 0.23 eV in a change of contact in spectra, against 0.20 for predicting no change, though it met the bar in devices and, over all the spectra, for a change of channel", "least_change_taken_as_resolved": "0.45 eV"}}, "failed": {"a barrier's change between two contacts, against spectra": "an error in a change of 0.23 eV, against a bar of 0.40 and 0.20 for predicting no change, though it beat that against devices"}}, "limits": "This is an ideal, clean and static contact to an undoped sheet, unlike a metal that is evaporated straight onto one. The free sheet's edges are moved rigidly, which leaves out the contact's screening of the gap and the mixing of their states. Barriers read from transistors can be far lower. Only pure Fe, Co and Ni have spin, and no charge density wave is looked for, though a contact's free top layer can relax into one. The sheet can shift one thin slab's work function by up to about 0.3 eV.", "definitions": "The electron barrier is the sheet's conduction edge less the Fermi level, and the hole barrier the Fermi level less its valence edge. The spacing is between the two facing planes of atoms. The work of separation parts the two without letting either relax.", "free_sheet": {"structure": "puckered", "lattice_A": [3.959, 4.351], "ionisation_energy_eV": 5.134, "electron_affinity_eV": 2.996}, "values": {"electron_barrier_eV": 1.229, "hole_barrier_eV": 0.909, "work_function_of_slab_underside_eV": 4.663, "vacuum_level_change_on_adding_sheet_eV": -0.344, "rigid_work_of_separation_J_per_m2": 0.407, "spacing_between_outer_planes_A": 3.165}, "cells": [{"contact_thickness": "2 layers", "contact_strains": [0.0282, -0.0215], "area_A2": 51.68, "weight": 1, "values": {"electron_barrier_eV": 1.229, "hole_barrier_eV": 0.909, "work_function_of_slab_underside_eV": 4.663, "vacuum_level_change_on_adding_sheet_eV": -0.344, "rigid_work_of_separation_J_per_m2": 0.407, "spacing_between_outer_planes_A": 3.165}, "largest_force_eV_per_A": 0.012, "structure_from_learned_potential": {"cell_A": [[3.959, 0.0, 0.0], [0.0, 13.052, 0.0], [0.0, 0.0, 28.223]], "symbols": ["Sn", "Sn", "S", "S", "Sn", "Sn", "S", "S", "Sn", "Sn", "S", "S", "Te", "Te", "Te", "Te", "Ni", "Ni", "Ni", "Ni", "Te", "Te", "Te", "Te", "Te", "Te", "Te", "Te", "Ni", "Ni", "Ni", "Ni", "Te", "Te", "Te", "Te"], "positions_A": [[2.022, 3.167, 18.322], [3.996, 5.285, 21.223], [2.02, 3.523, 20.906], [3.999, 5.605, 18.648], [2.019, 7.357, 18.149], [3.992, 9.638, 21.01], [2.017, 7.876, 20.674], [3.997, 9.984, 18.439], [2.019, 11.738, 18.056], [3.998, 13.932, 21.049], [2.021, 12.195, 20.62], [4.0, 14.453, 18.513], [2.001, 9.654, 15.051], [0.022, 6.389, 15.057], [1.999, 3.084, 15.037], [0.016, -0.181, 15.015], [3.98, 8.59, 13.753], [2.002, 5.32, 13.76], [3.978, 2.04, 13.727], [1.997, 11.837, 13.699], [2.002, 7.526, 12.456], [3.983, 4.268, 12.45], [2.0, 1.004, 12.417], [3.979, 10.779, 12.417], [1.98, 9.789, 9.613], [0.0, 6.526, 9.613], [1.98, 3.263, 9.613], [0.0, 0.0, 9.613], [3.959, 8.701, 8.327], [1.98, 5.438, 8.327], [3.959, 2.175, 8.327], [1.98, 11.964, 8.327], [1.98, 7.614, 7.0], [3.959, 4.351, 7.0], [1.98, 1.088, 7.0], [3.959, 10.877, 7.0]]}, "structure_after_dft": {"cell_A": [[3.959, 0.0, 0.0], [0.0, 13.052, 0.0], [0.0, 0.0, 28.223]], "symbols": ["Sn", "Sn", "S", "S", "Sn", "Sn", "S", "S", "Sn", "Sn", "S", "S", "Te", "Te", "Te", "Te", "Ni", "Ni", "Ni", "Ni", "Te", "Te", "Te", "Te", "Te", "Te", "Te", "Te", "Ni", "Ni", "Ni", "Ni", "Te", "Te", "Te", "Te"], "positions_A": [[2.019, 3.175, 18.282], [3.998, 5.274, 21.197], [2.019, 3.52, 20.868], [3.998, 5.637, 18.627], [2.018, 7.387, 18.166], [3.998, 9.643, 21.027], [2.018, 7.886, 20.699], [3.996, 9.965, 18.451], [2.016, 11.709, 18.005], [3.998, 13.918, 21.005], [2.018, 12.189, 20.562], [3.999, 14.461, 18.481], [2.004, 9.646, 15.001], [0.024, 6.35, 15.009], [2.002, 3.059, 14.972], [0.023, -0.203, 14.962], [3.984, 8.565, 13.706], [2.004, 5.3, 13.696], [3.982, 2.011, 13.658], [2.004, 11.811, 13.638], [2.006, 7.499, 12.424], [3.984, 4.235, 12.406], [2.003, 0.964, 12.364], [3.985, 10.742, 12.368], [1.98, 9.789, 9.679], [0.0, 6.526, 9.679], [1.98, 3.263, 9.679], [0.0, 0.0, 9.679], [3.959, 8.701, 8.4], [1.98, 5.438, 8.4], [3.959, 2.175, 8.4], [1.98, 11.964, 8.4], [1.98, 7.614, 7.084], [3.959, 4.351, 7.084], [1.98, 1.088, 7.084], [3.959, 10.877, 7.084]]}}], "run_times": ["starting structure from the learned potential PET-MAD (36 atoms): 27 s on 16 vCPUs (AMD EPYC).", "r²SCAN+rVV10 relaxation in our DFT code (36 atoms): 292 s on 16 vCPUs (AMD EPYC).", "r²SCAN+rVV10 single point in our DFT code (36 atoms): 86 s on 16 vCPUs (AMD EPYC).", "r²SCAN+rVV10 single points on the whole and its two parts in our DFT code (36 atoms): 73 s on 16 vCPUs (AMD EPYC)."]}